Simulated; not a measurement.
{"formula": "Zn8Se7S", "space_group": "F-43m", "property": "Pockels effect", "method": {"name": "r²SCAN perturbation theory for χ⁽²⁾, the Raman tensors, the Born charges and the vibrations at Γ, in a clamped cell at 0 K and at low optical frequency", "program": "The DFT code, with our own scripts for combining those by Veithen, Gonze and Ghosez's formula", "known_error": "In our tests on ten bulk crystals with gaps over 1.5 eV in r²SCAN, a main entry was typically 16% from the measured one and 0.6 to 1.3 times it, but three or four times off against films of AlN and GaN, and other entries were rougher."}, "notes": ["r is in Voigt's notation, with x, y and z along a, b and c. Symmetry gives the entries that aren't listed, and all change sign in the inverted crystal.", "Each largest value is over all polarisations of the light and directions of the field. The field's sense, which isn't given, is the one that makes r positive, and its parts' signs follow that.", "A field E changes the refractive index n by −n³rE/2.", "A direction in square brackets is a lattice vector's.", "The remaining notes are on the crystal's structure and ground state.", "The gap in r²SCAN is typically 20 to 30% too narrow, by our tests."], "structure": {"cell": {"a": 11.264}, "sites": [["Zn", "16e", 0.1252, 0.1252, 0.1252], ["Zn", "16e", 0.6216, 0.6216, 0.6216], ["Se", "4a", 0, 0, 0], ["Se", "24g", 0.5006, 0.25, 0.25], ["S", "4b", 0.5, 0.5, 0.5]], "relaxed_in": "r²SCAN", "starting_structure": "an ordered model of a disordered alloy, made by putting other elements into a structure from the Materials Project or the Crystallography Open Database and relaxing it with the learned potential PET-OMat"}, "values": {"largest_r_pm_per_V": 2.74, "largest_n3r_pm_per_V": 43.1, "largest_n3r_over_the_permittivity_along_the_field_pm_per_V": 4.6, "of_the_largest_r": {"light_polarised": "along [111]", "field": "along [111]", "electrons_part_pm_per_V": 2.45, "ions_part_pm_per_V": 0.3, "clamped_permittivity_along_the_field": 9.38, "vibrations_that_give_most": [{"frequency_cm-1": 205, "part_pm_per_V": 0.19, "kinetic_energy": "54% on Se and 46% on Zn"}, {"frequency_cm-1": 278, "part_pm_per_V": 0.07, "kinetic_energy": "86% on S and 11% on Zn"}]}, "r_pm_per_V": {"r41": 2.37}, "electrons_parts_pm_per_V": {"r41": 2.12}, "ions_parts_pm_per_V": {"r41": 0.26}, "refractive_index": 2.506}, "ground_state": {"method": "r²SCAN", "program": "dft", "energy_above_hull_meV_per_atom": 5, "magnetic_order": "none"}, "notes_on_the_results": {"notes": ["The electrons' response keeps r²SCAN's own gap, which is about 1.9 eV on its k-mesh, though a mesh can miss the band edges. The cell is clamped, as above its acoustic resonances, so the part that a piezoelectric strain adds is left out.", "The product n³r is largest for about the same light and field as r.", "The ratio of n³r to the clamped permittivity along the field is largest for about the same light and field as r."]}, "run_times": {"this_property": ["r²SCAN DFPT Raman tensors and χ⁽²⁾ with their ground state (16 atoms, 3×3×3 k-mesh, 6×6×6 k-mesh for the density and further k-points of its own for the field's response): 7.3 min on 16 vCPUs (AMD EPYC).", "r²SCAN DFPT Γ-point phonons, permittivity and Born charges with their ground state (16 atoms, 4×4×4 k-mesh, further k-points of its own for the field's response): 63 s on 16 vCPUs (AMD EPYC).", "Together these used 2.2 vCPU-hours."]}}